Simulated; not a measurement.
{"formula": "Bi2TeSe2", "space_group": "R-3m", "property": "vacancy", "of": {"defect": "Se vacancy", "charge": 0}, "method": {"name": "r²SCAN+rVV10 supercell, relaxed in a fixed cell", "program": "dft", "known_error": "In 25 pure metals the vacancy's energy was 0.3 eV from the measured one on average and up to 1.1 eV off, and five vacancies other than O's in compounds with a gap were 0.2 to 1.1 eV too low; no alloy or metallic compound was checked, and of magnetic compounds only two oxides, whose O vacancies were 0.3 and 0.9 eV too high."}, "notes": ["It is in a supercell of 60 atoms that repeats every 12.7 Å.", "In the compound the chemical potential of Se is at most its element's, and wherever it is lower, the vacancy costs less by as much.", "Only the neutral defect was calculated, though in a crystal with a gap a charged one may cost less.", "The values leave out spin–orbit coupling.", "The remaining notes are on the crystal's structure and ground state.", "The ground state's two gaps alone don't show whether spin–orbit coupling has inverted the bands.", "Without spin–orbit coupling, the gap in r²SCAN+rVV10 of a compound of Pb, Bi or Po can be far wider than the real one, as it is in PbTe and Bi₂Te₃.", "With spin–orbit coupling a gap in r²SCAN+rVV10 is usually too narrow, unless the bands are inverted, so it needn't be nearer the real one than the gap without."], "caution": "The crystal's structure or ground state is in some doubt; see the notes after the results.", "values": {"formation_energy_with_its_atom_put_in_its_element_eV": 1.9, "the_same_with_no_atom_moved_eV": 1.99, "element_as": "trigonal Se (space group P3_121)", "change_of_net_moment_muB": 0.0}, "structure": {"cell": {"a": 4.236, "c": 29.873}, "sites": [["Bi", "6c", 0, 0, 0.4043], ["Te", "3a", 0, 0, 0], ["Se", "6c", 0, 0, 0.2122]], "relaxed_in": "r²SCAN+rVV10", "starting_structure": "a calculated one from the Materials Project"}, "ground_state": {"method": "r²SCAN+rVV10", "program": "dft", "energy_above_hull_meV_per_atom": 41, "magnetic_order": "none"}, "notes_on_the_results": {"notes": ["Relaxing moves the nearest atoms: 3 Bi by 0.10 Å inwards on average.", "The crystal's gap in r²SCAN+rVV10 is 0.99 eV, and the vacancy leaves 2.0 electrons in it, about 0.3 eV above the valence band.", "A learned potential (PET-OMat) gave DFT its first guess, and found no other low minimum by pushing the atoms around this vacancy.", "The remaining notes are on the crystal's structure and ground state.", "Another structure of this formula, one from the Materials Project in space group R3m, lies 40 meV per atom below the crystal."]}, "run_times": {"this_property": ["The learned potential PET-OMat, relaxations of a supercell with a vacancy (59 atoms, 1 defect position): 24 s on 16 vCPUs (Intel Xeon).", "r²SCAN+rVV10 relaxation in a fixed cell, 2 runs (9 k-points): 84 s (59 atoms, 6 steps) and 2.0 min (60 atoms, 5 steps) on 16 vCPUs (AMD EPYC).", "r²SCAN+rVV10 single point, 4 runs (59 atoms): from 47 s (9 k-points) to 2.1 min (3×3×3 k-mesh) on 16 vCPUs (AMD EPYC), summing to 6.0 min.", "r²SCAN+rVV10 single point, 2 runs (5 atoms): 9 s (108 k-points) and 16 s (324 k-points) on 4 vCPUs (AMD EPYC).", "Together these used 2.6 vCPU-hours.", "Its runs, timed or not, include those on the perfect crystal, but not any shared ones behind its element's energy."]}}